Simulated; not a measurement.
{"formula": "Ba2CaP2", "space_group": "P2_1/c", "property": "Seebeck coefficient against doping and temperature", "of": {"carriers": "holes"}, "method": {"name": "Boltzmann equation at a constant relaxation time, on HSE06's bands with spin–orbit coupling, as our own script fitted them to its levels and r²SCAN's", "program": "The DFT code and BoltzTraP2 26.3.1", "known_error": "In our only tests with gaps over 1 eV in r²SCAN, on three oxides and TiCoSb, whose gaps reach 2.2 eV, it fell short of all 14 measured coefficients, typically by a third."}, "notes": ["BoltzTraP2 interpolated the bands from 186 k-points that symmetry leaves distinct, and misses further points near the edges by about 1 meV.", "Each mass is that of one parabolic band with as many holes and the same conductivity or Seebeck coefficient.", "The values without an axis are for grains of all orientations side by side. In so low a symmetry the axes are the conductivity's principal ones, which are found anew at each doping and temperature.", "While one sign of carrier conducts, the coefficient depends on how the relaxation time changes with energy, and not on its length. The second set of values has scattering in proportion to the density of states, which in doped crystals missed measurements by more, nearly always falling short, and sometimes had the wrong sign.", "The highest power factor is sought among the dopings of 10¹⁷ to 10²¹ per cm³ that give the coefficient the carriers' own sign, and leave the Fermi level within 0.5 eV of the gap.", "Doping only moves the Fermi level in the static crystal's bands, which is crude at 10²¹ per cm³. Phonon drag and polarons are left out, and whether the crystal can be so doped or so heated isn't calculated.", "The remaining notes are on the crystal's structure and ground state.", "The gap in r²SCAN+rVV10 is typically 20 to 30% too narrow, by our tests."], "structure": {"cell": {"a": 9.844, "b": 8.286, "c": 8.182, "beta": 97.67}, "sites": [["Ba", "4e", 0.0726, 0.2264, 0.0342], ["Ba", "4e", 0.3221, 0.6577, 0.943], ["Ca", "4e", 0.3758, 0.0934, 0.8509], ["P", "4e", 0.127, 0.5631, 0.2392], ["P", "4e", 0.4063, 0.1124, 0.1996]], "relaxed_in": "r²SCAN+rVV10", "starting_structure": "a calculated one from the Alexandria database"}, "values": {"net_doping_per_cm3": [1e+18, 1e+19, 1e+20, 1e+21], "seebeck_coefficient_microvolt_per_K": {"300 K": [667, 469, 272, 90], "600 K": [730, 532, 334, 137], "900 K": [765, 567, 368, 171]}, "seebeck_coefficient_with_scattering_by_density_of_states_microvolt_per_K": {"300 K": [602, 404, 213, 55], "600 K": [688, 490, 293, 103], "900 K": [731, 533, 334, 138]}, "seebeck_coefficient_by_axis_microvolt_per_K": {"best conducting": {"300 K": [667, 469, 271, 83], "600 K": [725, 527, 328, 150], "900 K": [774, 576, 377, 176]}, "second": {"300 K": [650, 451, 254, 115], "600 K": [748, 549, 351, 130], "900 K": [760, 562, 363, 165]}, "third": {"300 K": [688, 490, 296, 69], "600 K": [717, 518, 321, 129], "900 K": [760, 562, 364, 170]}}, "conductivity_over_relaxation_time_1e18_per_ohm_m_s": {"300 K": [0.0091, 0.091, 0.89, 6.9], "600 K": [0.0061, 0.061, 0.59, 4.9], "900 K": [0.0042, 0.042, 0.41, 3.6]}, "conductivity_over_relaxation_time_by_axis_1e18_per_ohm_m_s": {"best conducting": {"300 K": [0.01, 0.1, 1.0, 7.8], "600 K": [0.0067, 0.067, 0.65, 5.5], "900 K": [0.0046, 0.046, 0.45, 4.0]}, "second": {"300 K": [0.0093, 0.093, 0.89, 7.3], "600 K": [0.0062, 0.062, 0.61, 5.3], "900 K": [0.0045, 0.045, 0.44, 3.8]}, "third": {"300 K": [0.0078, 0.078, 0.78, 5.7], "600 K": [0.0054, 0.053, 0.52, 4.0], "900 K": [0.0036, 0.036, 0.35, 2.9]}}, "fermi_level_below_the_valence_band_top_eV": {"300 K": [-0.14, -0.08, -0.01, 0.07], "600 K": [-0.34, -0.22, -0.1, 0.04], "900 K": [-0.56, -0.38, -0.2, -0.01]}, "conductivity_mass_in_electron_masses": {"300 K": [3.1, 3.1, 3.2, 4.1], "600 K": [4.6, 4.6, 4.7, 5.7], "900 K": [6.7, 6.7, 6.8, 7.9]}, "seebeck_mass_in_electron_masses": {"300 K": [3.8, 3.8, 3.8, 3.2], "600 K": [3.1, 3.1, 3.1, 2.7], "900 K": [2.7, 2.7, 2.7, 2.5]}, "highest_power_factor_over_relaxation_time_1e10_W_per_m_K2_s": {"300 K": 8.4, "600 K": 10, "900 K": 11}, "doping_at_that_power_factor_per_cm3": {"300 K": 3e+20, "600 K": 5e+20, "900 K": 7e+20}, "seebeck_coefficient_at_that_power_factor_microvolt_per_K": {"300 K": 178, "600 K": 189, "900 K": 197}, "gap_of_these_bands_eV": 2.18}, "ground_state": {"method": "r²SCAN+rVV10", "program": "dft", "energy_above_hull_meV_per_atom": 0, "magnetic_order": "none"}, "notes_on_the_results": {"notes": ["The bands are r²SCAN's, corrected by a fit to HSE06's own levels at 35 k-points. Near the edges the fit misses a point that is left out of it by about 7 meV, on average.", "The bands have a gap of 2.18 eV, against a gap of 1.80 eV in r²SCAN with spin–orbit coupling.", "Within 0.3 eV of their top, the valence bands have maxima at Γ (one valley), at a point near k = (0.56, 0.04, −0.35) (2 valleys, 0.02 eV lower), at a point near k = (0.42, 0, −0.15) (2 valleys, 0.10 eV lower), at the zone-boundary point k = (0.5, 0.5, 0) (one valley, 0.11 eV lower) and further off at other points. Here k is in the reciprocal axes of the conventional cell. Near the valence band's top the fit misses one of HSE06's own levels by 25 meV, so a valley there may be only the fit's, and the holes' masses and coefficients may be well off. Valleys with a barrier of under 15 meV between them count as one."]}, "run_times": {"this_property": ["r²SCAN single point (20 atoms, 18 k-points): 13 s on 4 vCPUs (AMD EPYC).", "r²SCAN single point (20 atoms, 60 k-points): 13 s on 16 vCPUs (AMD EPYC).", "r²SCAN single point with band energies (20 atoms, 18 k-points, bands at 44 k-points): 14 s on 16 vCPUs (AMD EPYC).", "r²SCAN single point with band energies, 2 runs (20 atoms, 18 k-points): 17 s (bands at 5 k-points) and 23 s (bands at 9 k-points) on 4 vCPUs (AMD EPYC).", "r²SCAN+SOC single point with band energies, 6 runs (20 atoms, 18 k-points): from 16 s (bands at 16 k-points) to 62 s (bands at 75 k-points) on 16 vCPUs, summing to 3.7 min.", "Gaussian-process model of a hybrid's correction to the bands, 3 runs: 2 to 3 s each on 4 vCPUs (Intel Xeon), summing to 7 s.", "HSE06+SOC single point with band energies, 3 runs (20 atoms, 8 k-points, light settings): from 2.3 min (bands at 12 k-points) to 4.6 min (bands at 9 k-points) on 32 vCPUs (Intel Xeon), summing to 9.4 min.", "BoltzTraP2, band interpolation and Boltzmann transport (20 atoms, 29 bands, 186 irreducible k-points): 4 s on 4 vCPUs (Intel Xeon).", "BoltzTraP2, band interpolation and search for valleys (20 atoms, 29 bands, 186 irreducible k-points): 2 s on 4 vCPUs (Intel Xeon).", "Together these used 6.2 vCPU-hours."]}}